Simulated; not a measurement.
{"formula": "CaSc2In3", "space_group": "P4/mmm", "property": "Bader charges", "method": {"name": "r²SCAN, with Bader's analysis of the density", "program": "our DFT code", "known_error": "In our tests on over 100 crystals, our DFT code's and VASP's mean charges of an element differed by 0.01 e in the median, and by about 0.3 e at most, in perchlorates, where our DFT code's match a calculation with all the electrons."}, "notes": ["Sites are numbered by element in the order of the structure's list, and are given only where an element's atoms differ by 0.05 e or more.", "A Bader charge is not an oxidation state: in a salt it's usually smaller, and in an alloy it also counts how the atoms share the space.", "Our own script averages the atoms' charges, and gives any maximum of the density on a bond between two like atoms of a non-metal or metalloid to those atoms.", "Electrons between the atoms, as in an electride, count as an atom's unless the density has a maximum there."], "caution": "The crystal's structure or ground state is in some doubt; see the notes after the results.", "values": {"mean_charges_e": {"Ca": 1.28, "Sc": 1.35, "In": -1.33}, "charges_of_unlike_sites_e": {"In1": -1.29, "In2": -1.35}, "mean_basin_volumes_Å3": {"Ca": 15.3, "Sc": 13.6, "In": 34.2}}, "structure": {"cell": {"a": 3.619, "c": 11.062}, "sites": [["Ca", "1a", 0, 0, 0], ["Sc", "2g", 0, 0, 0.3434], ["In", "1d", 0.5, 0.5, 0.5], ["In", "2h", 0.5, 0.5, 0.1889]], "relaxed_in": "r²SCAN", "starting_structure": "a calculated one from the Alexandria database"}, "ground_state": {"method": "r²SCAN", "program": "our DFT code", "energy_above_hull_meV_per_atom": 42, "magnetic_order": "none"}, "notes_on_the_results": {"notes": ["The remaining notes are on the crystal's structure and ground state.", "Started from a learned potential's guess instead, DFT relaxes the crystal into another form, with space group P4/mmm and 23.82 Å³ per atom, which is 13 meV per atom lower, and which the energy above the hull doesn't count."]}, "run_times": {"this_property": ["Our DFT code, r²SCAN single point with Bader charges (6 atoms, 588 k-points): 10 s on 4 vCPUs (AMD EPYC)."]}}